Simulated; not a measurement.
{"formula": "LiPaBr4", "space_group": "C2/m", "property": "band gap", "method": {"name": "HSE06, without phonons or spin–orbit coupling", "program": "dft", "known_error": "We have no test on such magnets, and in our tests on four magnetic dioxides of actinides HSE06 missed the measured gap by 0.3 eV on average."}, "notes": ["Spin–orbit coupling, which is left out, splits a partly filled f shell, and may change this gap markedly.", "Coordinates of k are in the reciprocal axes of the conventional cell.", "The remaining notes are on the crystal's structure and ground state.", "Few compounds of Pa have been made, so a missing competing phase is likelier than usual.", "A partly filled 5f shell has several states in r²SCAN, and a calculation can end in one that is up to 0.1 eV per atom above the lowest, with another gap and another ranking of the magnetic orders.", "r²SCAN puts the filled 5f levels of protactinium too high and the empty ones too low, so the real gap may be much wider than r²SCAN's, as it was by 1.5 to 2 eV in our tests of three dioxides.", "r²SCAN+rVV10 can choose the wrong magnetic order, or give one to a crystal that really has none."], "caution": "The crystal's structure or ground state is in some doubt; see the notes after the results.", "structure": {"cell": {"a": 14.549, "b": 3.834, "c": 7.13, "beta": 116.54}, "sites": [["Li", "2a", 0, 0, 0], ["Pa", "2d", 0, 0.5, 0.5], ["Br", "4i", 0.1348, 0, 0.8089], ["Br", "4i", 0.3828, 0, 0.7302]], "relaxed_in": "r²SCAN+rVV10", "starting_structure": "a calculated one from the Alexandria database"}, "values": {"band_gap_eV": 0.91, "gap_type": "direct", "valence_top_at": "zone-boundary point k = (0.5, 0.5, −0.5)", "conduction_bottom_at": "zone-boundary point k = (0.5, 0.5, −0.5)", "least_direct_gap_eV": 0.91, "band_gap_with_spin_orbit_eV": null}, "ground_state": {"method": "r²SCAN+rVV10", "program": "dft", "energy_above_hull_meV_per_atom": 62, "band_gap_eV": 0.56, "band_gap_with_spin_orbit_eV": 0.38, "magnetic_order": "ferromagnetic", "kind_of_order_is_decided_in_this_method": false}, "notes_on_the_results": {"notes": ["Both edges belong to the majority spin.", "The valence bands are as high at the zone-boundary point k = (0.5, 0.5, 0), to within 0.01 eV.", "HSE06 with spin–orbit coupling isn't set up here for magnets. The change that the coupling makes in r²SCAN+rVV10 would leave a gap of 0.73 eV, but what it does to this partly filled shell there needn't hold in HSE06.", "The remaining notes are on the crystal's structure and ground state.", "The ground state's moments on protactinium are the spins alone, without the orbital moments that spin–orbit coupling brings. The real moments on protactinium, and their order, may be quite different, or they may vanish.", "The magnetic order is undecided, since the lowest states are too close to rank with confidence.", "The gap depends on the order: in r²SCAN+rVV10 and on the same k-points, another state, with opposed spins and no net moment, has a gap that is 0.15 eV wider."]}, "run_times": {"this_property": ["HSE06 single point with band energies, 2 runs (6 atoms, 48 k-points, bands at 3 k-points, spin-polarised): 77 s to 2.8 min each on 16 vCPUs.", "PBEsol+U single point, 2 runs (6 atoms, 16 k-points, spin-polarised): 6 to 8 s each on 4 vCPUs (Intel Xeon).", "PBEsol+U search for the lowest filling of the orbitals (6 atoms, 16 k-points, spin-polarised, light settings): 8 s on 4 vCPUs (Intel Xeon).", "Together these used 67 vCPU-minutes."]}}